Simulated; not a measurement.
{"title": "Ge₂H₆(g) + H* → GeH₃* + GeH₄(g), at a surface Si atom at a step's edge on H-covered Si(001)-2×1 with unrebonded SB steps", "sort": "exchange with a surface group", "process": "epitaxy on Si from the vapour, or its doping, pretreatment or contamination", "equation": "Ge₂H₆(g) + H* → GeH₃* + GeH₄(g)", "surface": "H-covered Si(001)-2×1 with unrebonded SB steps: a strip of the top layer, three dimers long, that repeats every eight surface spacings. The steps cross its dimer rows, and each atom of their edges keeps a dangling bond. Each dangling bond bears H. The site is a surface Si atom at a step's edge. In the equation, * marks a group on the surface.", "molecules": ["digermane"], "series": [{"series": "exchange with a surface group, as the face changes (reaction: Ge₂H₆(g) + H* → GeH₃* + GeH₄(g); crystal: Si; cover of the other sites: H)", "what_changes": "the face", "here": "(001)-2×1 with unrebonded SB steps, at a surface Si atom at a step's edge"}, {"series": "exchange with a surface group, as the reaction changes (crystal: Si; face: (001)-2×1 with unrebonded SB steps; cover of the other sites: H; at a surface Si atom at a step's edge)", "what_changes": "the reaction", "here": "Ge₂H₆(g) + H* → GeH₃* + GeH₄(g)"}], "method": {"slab": "The slab has 7 atomic layers, and was built at the bulk's r²SCAN+rVV10 lattice constants. Its lowest two layers are held, as is the underside's ending of H. The top's reconstruction and cover were chosen, and weren't tested against others. For this record DFT relaxed all but the 128 held atoms of the slab's 304 (Si₂₀₄H₁₀₀), in a periodic cell of 15.37 by 30.75 Å at 90° (4.73 nm²) that is 27.5 Å high.", "dft": "Plane-wave PAW DFT in our DFT code, with a cutoff of 510 eV (around which the plane waves fade out), the single k-point (0.25, 0.25), Gaussian smearing of 0.02 eV and a dipole correction. Each gas is one molecule in a box, at the same cutoff. Structures were converged on r²SCAN+rVV10's own forces, to 0.03 eV/Å unless a doubt says otherwise, by our optimiser, in which a learned potential only chooses the next point. Each energy is then a single point with a search for lower electronic states, magnetic ones included. The values in HSE06-D3(BJ), rev-vdW-DF2, RPBE and ωB97M-V are such single points on r²SCAN+rVV10's structures, and not those methods' own minima or saddles. RPBE has no dispersion term, so can put a state that dispersion binds, as it does a large adsorbed molecule, far too high.", "search": "Paths were searched with the potential PET-MAD (PET-MAD-S 1.6, learned from r²SCAN without spin), with D3(BJ) added. From 2 choices of reacting atoms it relaxed 112 poses with the bonds half made, tried to climb from 16 of them to saddles, and drove the bonds from 10 other starts, and found 7 paths, repeats included. The choices were of these sorts: the two bonds swap partners; the molecule's Ge atom gives one of its own H atoms to the leaving group, and takes the surface's. 4 of the lowest paths were then tried in DFT. The record gives one that runs downhill from the gas if there is one, and otherwise the lowest, preferring those without side reactions. Each saddle has a negative curvature in DFT, and was followed down on both sides. A lower path, or another reaction altogether, may exist. Any barrier between the gas and the path's start wasn't searched for in DFT.", "clusters": "A value “on a cluster” is the slab's in ωB97M-V, plus the named method's less ωB97M-V's on H16Ge2Si4, which is cut from each structure around the reacting atoms, with H on its 8 cut bonds. A gas is its own cluster. Those runs are our DFT code's, all-electron and scalar-relativistic, with the functionals in x2c-TZVPPall with added diffuse functions, and with no counterpoise correction. CCSD(T) is on restricted Hartree–Fock orbitals, with a frozen core and frozen natural orbitals, in x2c-TZVPPall, and MP2 adds the step to x2c-QZVPPall with diffuse functions, without extrapolating. Whatever the cluster leaves out, such as most of a molecule's binding by dispersion, stays the hybrid's. As a test of the cut, the change from r²SCAN+rVV10 to ωB97M-V in the barrier differs by 0.02 eV between cluster and slab, or 1% of that value.", "zero_point_terms": "They are harmonic, from the vibrations of 14 atoms at and around the reacting bonds, with all the others held. Each is for r²SCAN+rVV10's own states, and needn't suit a method whose value is between others.", "warnings": "The optimiser's points go through the program's interface for dynamics, which can warn of a trajectory's energy whenever the search jumps to an unrelated structure. A real change of electronic state at a given structure shows against its single point, and is then listed as a doubt."}, "known_errors": ["This sort of step hasn't been checked against measurements. Where 17 of our saddles' energies from the gas were set against experiments, mostly for small molecules on silicon and metals, r²SCAN+rVV10 was off by 0.38 eV on average (70% of their mean size), and too low in 16. On the same structures the error was 0.30 eV (55%) in rev-vdW-DF2, 0.28 eV (51%) in RPBE.", "In 94 random steps of this kind, a second search with two to four times the tries found a path more than 0.1 eV lower, or one with no barrier, in 6, where barriers averaged 1.0 eV. Six slower ones hadn't ended, and neither search can find a mechanism that wasn't among its routes.", "On our structures, mostly of non-metals, VASP's single points repeated 133 of r²SCAN+rVV10's barriers to 0.008 eV on average (1% of their mean size), and 159 reaction energies to 0.012 eV (1%). A finer k-mesh moved such values by under 0.01 eV on average (under 1%), and by 0.17 eV at most.", "Energies are electronic ones, extrapolated to no smearing, with no zero-point, thermal or entropy terms and no spin–orbit coupling. They hold for this slab and coverage, and the slab's size wasn't varied for this case."], "reacting_bonds": {"site_and_mechanism": "the molecule's Ge atom gives one of its own H atoms to the leaving group, and takes the surface's", "bonds_to_form": ["Ge305–Si27", "Ge305–H303", "H310–Ge306"], "bonds_to_break": ["Ge305–Ge306", "Ge305–H310", "Si27–H303"]}, "outcome": "Three saddles were found on the path.", "values": [{"quantity": "barrier", "definition": "The energy of saddle 1 less that of the path's start. It's the path's largest rise from a minimum to a later saddle. In rev-vdW-DF2 and RPBE, another of the path's saddles or minima gives a larger value, which is the one given.", "eV": {"r²SCAN+rVV10": 1.54, "CCSD(T) on a cluster": 1.71, "HSE06-D3(BJ)": 1.58, "rev-vdW-DF2": 1.4, "RPBE": 1.63, "ωB97M-V": 1.68}, "agreement": "The slab's 4 methods with dispersion span 0.28 eV, or 18% of r²SCAN+rVV10's value.", "zero_point_term_to_add_eV": {"r²SCAN+rVV10": -0.08}}, {"quantity": "saddle's energy from the gas", "definition": "The energy of saddle 1 less that of the reactants apart. It's negative where the saddle lies below the gas's level. In rev-vdW-DF2 and RPBE, another of the path's saddles or minima gives a larger value, which is the one given.", "eV": {"r²SCAN+rVV10": 1.22, "CCSD(T) on a cluster": 1.28, "HSE06-D3(BJ)": 1.11, "rev-vdW-DF2": 1.07, "RPBE": 1.86, "ωB97M-V": 1.24}, "agreement": "The slab's 4 methods with dispersion agree on the sign, and span 0.17 eV, or 14% of r²SCAN+rVV10's value. RPBE, without dispersion, has the same sign as r²SCAN+rVV10.", "zero_point_term_to_add_eV": {"r²SCAN+rVV10": -0.06}}, {"quantity": "reverse barrier", "definition": "The energy of saddle 1 less that of the path's end. It's the largest such rise on the way back from the path's end. In rev-vdW-DF2 and RPBE, another of the path's saddles or minima gives a larger value, which is the one given.", "eV": {"r²SCAN+rVV10": 1.41, "CCSD(T) on a cluster": 1.61, "HSE06-D3(BJ)": 1.54, "rev-vdW-DF2": 1.27, "RPBE": 1.37, "ωB97M-V": 1.55}, "agreement": "The slab's 4 methods with dispersion span 0.28 eV, or 20% of r²SCAN+rVV10's value.", "zero_point_term_to_add_eV": {"r²SCAN+rVV10": -0.08}}, {"quantity": "largest rise", "definition": "Each method's own largest rise from one state to a later one, between the reactants and the products, among the states that it calculated. In r²SCAN+rVV10 it's from the path's start to saddle 1.", "eV": {"r²SCAN+rVV10": 1.54, "CCSD(T) on a cluster": 1.71, "HSE06-D3(BJ)": 1.58, "rev-vdW-DF2": 1.4, "RPBE": 1.86, "ωB97M-V": 1.68}, "agreement": "The slab's 4 methods with dispersion span 0.28 eV, or 18% of r²SCAN+rVV10's value.", "zero_point_term_to_add_eV": {"r²SCAN+rVV10": -0.08}}, {"quantity": "adsorption energy", "definition": "The energy of the path's start less that of the reactants apart. It's negative where the gas binds, before it reacts. Only places near the reacting sites were searched.", "eV": {"r²SCAN+rVV10": -0.32, "CCSD(T) on a cluster": -0.43, "HSE06-D3(BJ)": -0.47, "rev-vdW-DF2": -0.33, "RPBE": 0.23, "ωB97M-V": -0.43}, "agreement": "The slab's 4 methods with dispersion agree on the sign, and span 0.15 eV, or 47% of r²SCAN+rVV10's value. RPBE, without dispersion, has the opposite sign to r²SCAN+rVV10.", "zero_point_term_to_add_eV": {"r²SCAN+rVV10": 0.02}}, {"quantity": "reaction energy", "definition": "The energy of the products apart less that of the reactants apart. It's negative where the step releases energy. The surface after was relaxed from this path's end, and may not be in its lowest form.", "eV": {"r²SCAN+rVV10": 0.0, "CCSD(T) on a cluster": -0.05, "HSE06-D3(BJ)": -0.13, "rev-vdW-DF2": 0.01, "RPBE": 0.35, "ωB97M-V": -0.04}, "agreement": "The slab's 4 methods with dispersion lie on both sides of zero, and span 0.14 eV.", "zero_point_term_to_add_eV": {"r²SCAN+rVV10": -0.01}}, {"quantity": "reaction energy before anything leaves", "definition": "The energy of the path's end less that of the reactants apart.", "eV": {"r²SCAN+rVV10": -0.2, "CCSD(T) on a cluster": -0.32, "HSE06-D3(BJ)": -0.43, "rev-vdW-DF2": -0.2, "RPBE": 0.5, "ωB97M-V": -0.31}, "agreement": "The slab's 4 methods with dispersion agree on the sign, and span 0.23 eV, or 115% of r²SCAN+rVV10's value. RPBE, without dispersion, has the opposite sign to r²SCAN+rVV10.", "zero_point_term_to_add_eV": {"r²SCAN+rVV10": 0.02}}, {"quantity": "desorption energy of what leaves", "definition": "The energy of the products apart less that of the path's end. It includes the surface's relaxation afterwards, and no barrier to it was searched for.", "eV": {"r²SCAN+rVV10": 0.2, "CCSD(T) on a cluster": 0.27, "HSE06-D3(BJ)": 0.3, "rev-vdW-DF2": 0.21, "RPBE": -0.15, "ωB97M-V": 0.27}, "agreement": "The slab's 4 methods with dispersion agree on the sign, and span 0.10 eV, or 50% of r²SCAN+rVV10's value. RPBE, without dispersion, has the opposite sign to r²SCAN+rVV10.", "zero_point_term_to_add_eV": {"r²SCAN+rVV10": -0.02}}], "rate_constants": {"about": "log₁₀ of rates in s⁻¹ over one saddle at one site, by harmonic transition-state theory. Each takes its method's energies, and r²SCAN+rVV10's quantum vibrations of the atoms that the zero-point terms cover, with those under 50 cm⁻¹ raised to that. The spread is that of the methods with dispersion. It isn't the whole error, since tunnelling, other paths, anharmonic motion and the other atoms' entropy are left out. None is given where a barrier is too low for the theory, or from a molecule that the method binds by under 3kT. They haven't been checked against measurements, and aren't rates of growth or etching.", "tables": [{"of": "From the gas over saddle 1. It's for a free site and an ideal gas at 1 Torr, and holds while adsorbed molecules mostly desorb again. None is given where they would mostly fill the site. In RPBE another saddle or minimum gives a larger rise, so there the step is probably slower.", "rates": [{"celsius": 400, "log10_per_second": {"r²SCAN+rVV10": -6.4, "CCSD(T) on a cluster": -6.9, "HSE06-D3(BJ)": -5.6, "rev-vdW-DF2": -5.1, "RPBE": -9.3, "ωB97M-V": -6.6}, "spread_in_decades": 1.8}, {"celsius": 600, "log10_per_second": {"r²SCAN+rVV10": -4.1, "CCSD(T) on a cluster": -4.5, "HSE06-D3(BJ)": -3.5, "rev-vdW-DF2": -3.2, "RPBE": -6.4, "ωB97M-V": -4.3}, "spread_in_decades": 1.3}, {"celsius": 800, "log10_per_second": {"r²SCAN+rVV10": -2.7, "CCSD(T) on a cluster": -3.0, "HSE06-D3(BJ)": -2.2, "rev-vdW-DF2": -1.9, "RPBE": -4.5, "ωB97M-V": -2.8}, "spread_in_decades": 1.1}, {"celsius": 1000, "log10_per_second": {"r²SCAN+rVV10": -1.7, "CCSD(T) on a cluster": -2.0, "HSE06-D3(BJ)": -1.3, "rev-vdW-DF2": -1.0, "RPBE": -3.2, "ωB97M-V": -1.8}, "spread_in_decades": 1.0}]}, {"of": "From the path's start over saddle 1. The molecule can desorb instead, so this doesn't rank gases by how readily they react. In RPBE another saddle or minimum gives a larger rise, so there the step is probably slower.", "rates": [{"celsius": 400, "log10_per_second": {"r²SCAN+rVV10": 2.1, "CCSD(T) on a cluster": 0.8, "HSE06-D3(BJ)": 1.8, "rev-vdW-DF2": 3.4, "RPBE": null, "ωB97M-V": 1.1}, "spread_in_decades": 2.6}, {"celsius": 600, "log10_per_second": {"r²SCAN+rVV10": 4.7, "CCSD(T) on a cluster": 3.7, "HSE06-D3(BJ)": 4.4, "rev-vdW-DF2": 5.6, "RPBE": null, "ωB97M-V": 3.9}, "spread_in_decades": 1.9}, {"celsius": 800, "log10_per_second": {"r²SCAN+rVV10": 6.3, "CCSD(T) on a cluster": 5.5, "HSE06-D3(BJ)": 6.1, "rev-vdW-DF2": 7.1, "RPBE": null, "ωB97M-V": 5.7}, "spread_in_decades": 1.6}, {"celsius": 1000, "log10_per_second": {"r²SCAN+rVV10": null, "CCSD(T) on a cluster": 6.7, "HSE06-D3(BJ)": 7.2, "rev-vdW-DF2": null, "RPBE": null, "ωB97M-V": 6.9}}]}, {"of": "Backwards from the path's end over saddle 1. The molecule can desorb instead, so this doesn't rank gases by how readily they react. In RPBE another saddle or minimum gives a larger rise, so there the step is probably slower.", "rates": [{"celsius": 400, "log10_per_second": {"r²SCAN+rVV10": 2.4, "CCSD(T) on a cluster": 1.0, "HSE06-D3(BJ)": 1.4, "rev-vdW-DF2": 3.6, "RPBE": null, "ωB97M-V": 1.4}, "spread_in_decades": 2.6}, {"celsius": 600, "log10_per_second": {"r²SCAN+rVV10": null, "CCSD(T) on a cluster": 3.6, "HSE06-D3(BJ)": 4.0, "rev-vdW-DF2": null, "RPBE": null, "ωB97M-V": 3.9}}, {"celsius": 800, "log10_per_second": {"r²SCAN+rVV10": null, "CCSD(T) on a cluster": null, "HSE06-D3(BJ)": 5.6, "rev-vdW-DF2": null, "RPBE": null, "ωB97M-V": null}}]}]}, "notes": ["Where two minima follow each other on the path, the saddle between them wasn't located. They can differ in conformation or in bonding."], "states": {"about": "All of these are r²SCAN+rVV10's, unless a key names another method. An atom's number is its place in the cell, and a bonded neighbour is any atom within about 1.3 times the sum of the covalent radii, which at a saddle can be a mere contact. Energies count from the surface before the step, with any arriving gas far away. An imaginary wavenumber is from DFT's curvature along a direction that the optimiser's model gave, so its size is a lower limit. Stiff vibrations are the harmonic ones above 1300 cm⁻¹, of the atoms around the reacting bonds alone. Bader's charges are left out where their basins were doubtful, and on a slab with covalent bonds between like atoms, where their signs can mislead. Löwdin's are on another scale, and are too positive by the electrons that their orbitals miss, as their mean shows. A slab's gap and edges are those of the whole thin slab at its k-points, surface states and underside included, so they aren't the material's own. Those points omit Γ, so they can overstate even the slab's gap, and serve only to compare states. Where a molecule has no bound empty level, its LUMO is a state of its box. The dipole is the whole cell's, and is positive where its positive end is on top.", "in_order": [{"state": "the surface before the step", "is": "a minimum", "lengths_Å": {"Si27–H303": 1.5}, "stiff_vibrations_per_cm": [2137, 2161], "bonded_neighbours_Å": {"Si27": "H303 1.50, Si59 2.34, Si3 2.36, Si58 2.36", "H303": "Si27 1.50"}, "loewdin_charges_e": {"Si27": 0.14, "H303": -0.05, "mean of all atoms": 0.04}, "gap_eV": {"r²SCAN+rVV10": 1.98, "HSE06-D3(BJ)": 2.43}, "band_edges_from_the_vacuum_eV": {"r²SCAN+rVV10": {"highest_filled": -5.4, "lowest_empty": -3.42}, "HSE06-D3(BJ)": {"highest_filled": -5.65, "lowest_empty": -3.22}}, "dipole_e_Å": 0.44}, {"state": "the arriving gas", "is": "a molecule of Ge₂H₆", "lengths_Å": {"H310–Ge306": 3.26, "Ge305–Ge306": 2.4, "Ge305–H310": 1.52}, "stiff_vibrations_per_cm": [2136, 2141, 2145, 2146, 2155, 2156], "bonded_neighbours_Å": {"Ge305": "H312 1.52, H311 1.52, H310 1.52, Ge306 2.40", "Ge306": "H308 1.52, H309 1.52, H307 1.52, Ge305 2.40", "H310": "Ge305 1.52"}, "loewdin_charges_e": {"Ge305": 0.28, "Ge306": 0.28, "H310": -0.04, "mean of all atoms": 0.04}, "homo_lumo_gap_eV": {"r²SCAN+rVV10": 6.99, "HSE06-D3(BJ)": 7.16}}, {"state": "the path's start", "is": "a minimum", "energy_eV": -0.32, "lengths_Å": {"Ge305–Si27": 4.33, "Ge305–H303": 3.51, "H310–Ge306": 3.27, "Ge305–Ge306": 2.4, "Ge305–H310": 1.53, "Si27–H303": 1.5}, "stiff_vibrations_per_cm": [2117, 2127, 2132, 2138, 2141, 2144, 2150, 2161], "bonded_neighbours_Å": {"Si27": "H303 1.50, Si59 2.34, Si3 2.36, Si58 2.37", "H303": "Si27 1.50", "Ge305": "H312 1.52, H311 1.53, H310 1.53, Ge306 2.40", "Ge306": "H307 1.52, H309 1.52, H308 1.53, Ge305 2.40", "H310": "Ge305 1.53"}, "loewdin_charges_e": {"Si27": 0.13, "H303": -0.06, "Ge305": 0.26, "Ge306": 0.27, "H310": -0.06, "mean of all atoms": 0.04}, "gap_eV": {"r²SCAN+rVV10": 1.97, "HSE06-D3(BJ)": 2.43}, "dipole_e_Å": 0.46}, {"state": "saddle 1", "is": "a saddle", "energy_eV": 1.22, "lengths_Å": {"Ge305–Si27": 4.22, "Ge305–H303": 3.32, "H310–Ge306": 2.03, "Ge305–Ge306": 2.67, "Ge305–H310": 1.59, "Si27–H303": 1.5}, "angles_deg": {"Ge306–Ge305–Si27": 130, "H310–Ge305–Si27": 85, "H303–Si27–Ge305": 45, "Ge306–Ge305–H303": 144, "H310–Ge305–H303": 103, "Si27–H303–Ge305": 117, "Ge305–Ge306–H310": 36, "Ge305–H310–Ge306": 94}, "imaginary_wavenumber_per_cm": 188, "stiff_vibrations_per_cm": [1895, 1967, 1988, 2109, 2132, 2141, 2146, 2160], "bonded_neighbours_Å": {"Si27": "H303 1.50, Si59 2.34, Si3 2.36, Si58 2.36", "H303": "Si27 1.50", "Ge305": "H312 1.56, H311 1.57, H310 1.59, Ge306 2.67", "Ge306": "H309 1.52, H307 1.53, H308 1.53, Ge305 2.67", "H310": "Ge305 1.59"}, "loewdin_charges_e": {"Si27": 0.14, "H303": -0.05, "Ge305": 0.04, "Ge306": 0.47, "H310": -0.02, "mean of all atoms": 0.04}, "gap_eV": {"r²SCAN+rVV10": 1.97, "HSE06-D3(BJ)": 2.43}, "dipole_e_Å": 0.48}, {"state": "intermediate 1", "is": "a minimum", "energy_eV": 1.0, "lengths_Å": {"Ge305–Si27": 2.76, "Ge305–H303": 2.09, "H310–Ge306": 1.57, "Ge305–Ge306": 3.34, "Ge305–H310": 2.02, "Si27–H303": 1.54}}, {"state": "saddle 2", "is": "a saddle", "energy_eV": 1.04, "lengths_Å": {"Ge305–Si27": 2.61, "Ge305–H303": 1.88, "H310–Ge306": 1.52, "Ge305–Ge306": 4.11, "Ge305–H310": 3.19, "Si27–H303": 1.59}, "angles_deg": {"Ge306–Ge305–Si27": 145, "H310–Ge305–Si27": 136, "H303–Si27–Ge305": 46, "Ge306–Ge305–H303": 153, "H310–Ge305–H303": 165, "Si27–H303–Ge305": 97, "Ge305–Ge306–H310": 44, "Ge305–H310–Ge306": 117}, "imaginary_wavenumber_per_cm": 85, "stiff_vibrations_per_cm": [1628, 1916, 1949, 2145, 2158, 2167, 2167, 2173], "bonded_neighbours_Å": {"Si27": "H303 1.59, Si3 2.35, Si58 2.37, Si59 2.38, Ge305 2.61", "H303": "Si27 1.59, Ge305 1.88", "Ge305": "H312 1.57, H311 1.57, H303 1.88, Si27 2.61", "Ge306": "H308 1.52, H309 1.52, H307 1.52, H310 1.52", "H310": "Ge306 1.52"}, "loewdin_charges_e": {"Si27": 0.17, "H303": 0.01, "Ge305": 0.05, "Ge306": 0.36, "H310": -0.05, "mean of all atoms": 0.04}, "gap_eV": {"r²SCAN+rVV10": 1.94, "HSE06-D3(BJ)": 2.38}, "dipole_e_Å": 0.39}, {"state": "intermediate 2", "is": "a minimum", "energy_eV": 1.0, "lengths_Å": {"Ge305–Si27": 2.61, "Ge305–H303": 1.9, "H310–Ge306": 1.52, "Ge305–Ge306": 4.29, "Ge305–H310": 4.7, "Si27–H303": 1.59}}, {"state": "intermediate 3", "is": "a minimum", "energy_eV": 1.0, "lengths_Å": {"Ge305–Si27": 2.61, "Ge305–H303": 1.89, "H310–Ge306": 1.53, "Ge305–Ge306": 4.29, "Ge305–H310": 2.88, "Si27–H303": 1.59}}, {"state": "saddle 3", "is": "a saddle", "energy_eV": 1.18, "lengths_Å": {"Ge305–Si27": 2.39, "Ge305–H303": 1.69, "H310–Ge306": 1.52, "Ge305–Ge306": 4.88, "Ge305–H310": 3.55, "Si27–H303": 1.9}, "angles_deg": {"Ge306–Ge305–Si27": 124, "H310–Ge305–Si27": 127, "H303–Si27–Ge305": 45, "Ge306–Ge305–H303": 144, "H310–Ge305–H303": 154, "Si27–H303–Ge305": 83, "Ge305–Ge306–H310": 24, "Ge305–H310–Ge306": 145}, "imaginary_wavenumber_per_cm": 391, "stiff_vibrations_per_cm": [1542, 2046, 2085, 2150, 2159, 2166, 2168, 2176], "bonded_neighbours_Å": {"Si27": "H303 1.90, Si3 2.36, Si58 2.37, Si59 2.38, Ge305 2.39", "H303": "Ge305 1.69, Si27 1.90", "Ge305": "H312 1.54, H311 1.54, H303 1.69, Si27 2.39", "Ge306": "H309 1.52, H307 1.52, H310 1.52, H308 1.52", "H310": "Ge306 1.52"}, "loewdin_charges_e": {"Si27": 0.18, "H303": -0.01, "Ge305": 0.06, "Ge306": 0.38, "H310": -0.05, "mean of all atoms": 0.04}, "gap_eV": {"r²SCAN+rVV10": 1.84, "HSE06-D3(BJ)": 2.26}, "dipole_e_Å": 0.47}, {"state": "the path's end", "is": "a minimum", "energy_eV": -0.2, "lengths_Å": {"Ge305–Si27": 2.39, "Ge305–H303": 1.53, "H310–Ge306": 1.52, "Ge305–Ge306": 5.25, "Ge305–H310": 3.87, "Si27–H303": 3.33}, "stiff_vibrations_per_cm": [2108, 2121, 2135, 2145, 2158, 2161, 2166, 2173], "bonded_neighbours_Å": {"Si27": "Si3 2.35, Si59 2.36, Si58 2.36, Ge305 2.39", "H303": "Ge305 1.53", "Ge305": "H303 1.53, H312 1.53, H311 1.53, Si27 2.39", "Ge306": "H309 1.52, H310 1.52, H307 1.52, H308 1.52", "H310": "Ge306 1.52"}, "loewdin_charges_e": {"Si27": 0.02, "H303": -0.03, "Ge305": 0.23, "Ge306": 0.37, "H310": -0.04, "mean of all atoms": 0.04}, "gap_eV": {"r²SCAN+rVV10": 1.97, "HSE06-D3(BJ)": 2.43}, "dipole_e_Å": 0.44}, {"state": "the surface after the step", "is": "a minimum", "lengths_Å": {"Ge305–Si27": 2.39, "Ge305–H303": 1.53, "Si27–H303": 3.32}, "stiff_vibrations_per_cm": [2110, 2125, 2139, 2161], "bonded_neighbours_Å": {"Si27": "Si3 2.35, Si59 2.35, Si58 2.36, Ge305 2.39", "H303": "Ge305 1.53", "Ge305": "H312 1.53, H303 1.53, H311 1.53, Si27 2.39"}, "loewdin_charges_e": {"Si27": 0.02, "H303": -0.03, "Ge305": 0.24, "mean of all atoms": 0.04}, "gap_eV": {"r²SCAN+rVV10": 1.97, "HSE06-D3(BJ)": 2.43}, "band_edges_from_the_vacuum_eV": {"r²SCAN+rVV10": {"highest_filled": -5.4, "lowest_empty": -3.43}, "HSE06-D3(BJ)": {"highest_filled": -5.66, "lowest_empty": -3.23}}, "dipole_e_Å": 0.42}, {"state": "the leaving gas", "is": "a molecule of GeH₄", "lengths_Å": {"H310–Ge306": 1.52}, "stiff_vibrations_per_cm": [2164, 2174, 2174, 2175], "bonded_neighbours_Å": {"Ge306": "H310 1.52, H308 1.52, H307 1.52, H309 1.52", "H310": "Ge306 1.52"}, "loewdin_charges_e": {"Ge306": 0.39, "H310": -0.04, "mean of all atoms": 0.04}, "homo_lumo_gap_eV": {"r²SCAN+rVV10": 8.5, "HSE06-D3(BJ)": 8.66}}]}, "structures": {"about": "Positions in Å of the reacting groups and the atoms that hold them, with the vacuum along +z. The slab is periodic in its plane, so two bonded atoms may be printed a cell apart. The minima and saddles are r²SCAN+rVV10's.", "the path's start": "Si3 8.41 15.38 15.00; Si27 7.76 13.48 13.77; Si58 5.77 13.48 12.49; Si59 9.61 13.39 12.33; H303 7.80 12.25 14.63; Ge305 5.35 12.25 17.15; Ge306 3.07 12.49 17.87; H307 2.95 13.69 18.81; H308 2.14 12.72 16.69; H309 2.62 11.24 18.61; H310 5.79 13.47 16.34; H311 6.27 12.12 18.37; H312 5.53 11.01 16.28", "saddle 1": "Si3 8.40 15.38 15.00; Si27 7.77 13.47 13.77; Si58 5.77 13.48 12.49; Si59 9.61 13.39 12.33; H303 7.80 12.24 14.61; Ge305 5.71 12.12 17.19; Ge306 3.17 12.51 17.92; H307 3.06 13.73 18.83; H308 2.27 12.71 16.69; H309 2.72 11.26 18.67; H310 4.72 13.33 16.90; H311 5.43 12.04 18.73; H312 4.75 10.98 16.72", "saddle 2": "Si3 8.44 15.45 15.02; Si27 7.70 13.58 13.79; Si58 5.74 13.48 12.48; Si59 9.59 13.37 12.36; H303 7.90 12.20 14.57; Ge305 6.53 12.47 15.84; Ge306 2.93 11.53 17.58; H307 2.28 11.62 18.95; H308 1.87 11.37 16.51; H309 3.88 10.34 17.54; H310 3.73 12.81 17.32; H311 7.68 11.93 16.76; H312 6.06 11.08 15.27", "saddle 3": "Si3 8.43 15.49 15.00; Si27 7.69 13.59 13.81; Si58 5.74 13.49 12.48; Si59 9.57 13.37 12.37; H303 7.98 11.76 14.23; Ge305 7.04 12.13 15.59; Ge306 2.52 11.94 17.42; H307 2.01 11.78 18.85; H308 1.79 13.09 16.75; H309 2.27 10.66 16.65; H310 4.01 12.24 17.44; H311 8.13 11.52 16.48; H312 6.06 11.02 15.19", "the path's end": "Si3 8.41 15.47 14.97; Si27 7.72 13.53 13.81; Si58 5.76 13.50 12.49; Si59 9.59 13.35 12.39; H303 8.58 11.33 16.16; Ge305 7.34 12.07 15.66; Ge306 2.36 11.75 17.28; H307 1.76 11.39 18.64; H308 1.90 13.15 16.89; H309 1.88 10.76 16.23; H310 3.88 11.72 17.36; H311 6.84 12.99 16.79; H312 6.22 11.07 15.38"}, "run_times": ["relaxations with the learned potential PET-MAD and D3(BJ) (304 atoms): 45 s on 8 vCPUs (AMD EPYC).", "search for the step's paths with the learned potential PET-MAD and D3(BJ) (312 atoms): 5,892 s on 16 vCPUs (Intel Xeon).", "r²SCAN+rVV10 relaxation in our DFT code, with the learned potential PET-MAD choosing the steps, 5 runs (304 to 312 atoms): 172 to 502 s each on 16 vCPUs (AMD EPYC, Intel Xeon).", "a run of our DFT code that needed more memory, 16 runs (304 to 312 atoms): 141 to 814 s each on 16 vCPUs (AMD EPYC, Intel Xeon).", "r²SCAN+rVV10 single point in our DFT code, with a search for lower electronic states, 13 runs (304 to 312 atoms): 234 to 356 s each on 32 vCPUs (AMD EPYC, Intel Xeon).", "r²SCAN+rVV10 relaxation of a molecule in our DFT code, with the learned potential PET-MAD choosing the steps, 2 runs (5 to 8 atoms): 21 to 25 s each on 8 vCPUs (AMD EPYC, Intel Xeon).", "r²SCAN+rVV10 single point of a molecule in our DFT code, with a search for lower electronic states, 2 runs (5 to 8 atoms): 20 to 28 s each on 8 vCPUs (AMD EPYC, Intel Xeon).", "r²SCAN+rVV10 search for saddles and their ends in our DFT code, with the learned potential PET-MAD choosing the steps (312 atoms): 10,600 s on 16 vCPUs (AMD EPYC).", "rev-vdW-DF2 single point of a molecule in our DFT code, with a search for lower electronic states, 2 runs (5 to 8 atoms): 14 to 22 s each on 8 vCPUs (AMD EPYC).", "RPBE single point of a molecule in our DFT code, with a search for lower electronic states, 2 runs (5 to 8 atoms): 6 to 14 s each on 8 vCPUs (AMD EPYC).", "HSE06-D3(BJ) single point of a molecule in our DFT code, with a search for lower electronic states, 2 runs (5 to 8 atoms): 18 s each on 8 vCPUs (AMD EPYC, Intel Xeon).", "ωB97M-V single point of a molecule in our DFT code, with a search for lower electronic states, 2 runs (5 to 8 atoms): 39 to 63 s each on 8 vCPUs (AMD EPYC).", "rev-vdW-DF2 single point in our DFT code, with a search for lower electronic states (304 atoms): 209 s on 32 vCPUs (Intel Xeon).", "RPBE single point in our DFT code, with a search for lower electronic states (304 atoms): 386 s on 16 vCPUs (AMD EPYC).", "HSE06-D3(BJ) single point in our DFT code, with a search for lower electronic states (304 atoms): 48 s on one H100.", "ωB97M-V single point in our DFT code, with a search for lower electronic states (304 atoms): 264 s on one H200.", "rev-vdW-DF2 single points on 6 structures in our DFT code, with a search for lower electronic states (312 atoms): 1,146 s on 32 vCPUs (AMD EPYC).", "RPBE single points on 6 structures in our DFT code, with a search for lower electronic states (312 atoms): 654 s on 32 vCPUs (AMD EPYC).", "HSE06-D3(BJ) single points on 6 structures in our DFT code, with a search for lower electronic states (312 atoms): 303 s on one H200.", "ωB97M-V single points on 6 structures in our DFT code, with a search for lower electronic states (312 atoms): 1,604 s on one H200.", "r²SCAN+rVV10 force constants by finite differences in our DFT code, 7 runs (304 to 312 atoms): 2,875 to 5,645 s each on 16 vCPUs (AMD EPYC, Intel Xeon).", "r²SCAN+rVV10 force constants by finite differences in our DFT code, 2 runs (5 to 8 atoms): 105 to 106 s each on 8 vCPUs (AMD EPYC).", "single points of a molecule or a capped cluster in HSE06-D3(BJ), ωB97M-V, r²SCAN+rVV10, in a triple-zeta basis, in our DFT code, 9 runs (5 to 22 atoms): 7 to 27 s each on 8 vCPUs (AMD EPYC).", "CCSD(T) of a molecule or a capped cluster in a triple-zeta basis, with MP2 in a quadruple-zeta one, in our DFT code, 3 runs (5 to 14 atoms): 10 to 83 s each on 8 vCPUs (AMD EPYC, Intel Xeon).", "CCSD(T) of a molecule or a capped cluster in a triple-zeta basis, with MP2 in a quadruple-zeta one, in our DFT code, 6 runs (17 to 22 atoms): 55 to 182 s each on 16 vCPUs (AMD EPYC, Intel Xeon)."]}